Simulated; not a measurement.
{"formula": "AgBiSF2", "space_group": "Cmcm", "property": "band gap under pressure", "method": {"name": "r²SCAN, from cells of slightly less and more volume with the shape and atoms relaxed, at 0 K", "program": "dft", "known_error": "In our tests of r²SCAN on nine mostly stiff crystals without moments, the gap's dE/d ln V was on average 1.0 eV from the measured one and its dE/dP 7 meV per GPa, though a soft crystal's error per GPa can be many times that."}, "notes": ["The slopes leave out spin–orbit coupling, which can change them.", "The remaining notes are on the crystal's structure and ground state.", "r²SCAN puts Cu's and Ag's filled d levels too high, so such a compound's gap is typically 1 to 2 eV too narrow, and can close.", "With spin–orbit coupling a gap in r²SCAN is usually too narrow, so it needn't be nearer the real one than the gap without."], "caution": "Some of these results are doubtful; see the notes after them.", "structure": {"cell": {"a": 3.839, "b": 14.141, "c": 7.263}, "sites": [["Ag", "4a", 0, 0, 0], ["Bi", "4c", 0, 0.2613, 0.25], ["S", "4c", 0, 0.896, 0.25], ["F", "8f", 0, 0.3076, 0.5613]], "relaxed_in": "r²SCAN", "starting_structure": "a calculated one from the Open Quantum Materials Database"}, "values": {"gap_slope_with_pressure_meV_per_GPa": 16.3, "gap_slope_with_log_volume_eV": -0.62, "least_direct_gap_slope_with_log_volume_eV": -0.89, "hydrostatic_bulk_modulus_GPa": 38.1}, "ground_state": {"method": "r²SCAN", "program": "dft", "energy_above_hull_meV_per_atom": 52, "band_gap_eV": 2.47, "band_gap_with_spin_orbit_eV": 2.15, "magnetic_order": "none"}, "notes_on_the_results": {"notes": ["With 2% less and more volume (steps of 0.02 in ln V), and the shape and atoms relaxed, the pressure changes by +0.78 and −0.74 GPa, which is a bulk modulus of 38.1 GPa. Each 1% of volume changes a by 0.26%, b by 0.79% and c by −0.05%.", "The r²SCAN gap changes by +12 meV when squeezed and by −13 meV when stretched, so dE/d ln V is −0.62 eV and dE/dP is 16.3 meV per GPa.", "The least direct gap changes by +17 meV when squeezed and by −19 meV when stretched, so its dE/d ln V is −0.89 eV and its dE/dP is 23.4 meV per GPa.", "In this method a strain lowers the structure's energy, so it is mechanically unstable, and these results are for it with its symmetry kept.", "A slope of under 1 eV in the volume is within the method's error, so even its sign is unsure."]}, "run_times": {"this_property": ["r²SCAN relaxation in a fixed cell, 6 runs (10 atoms, 192 k-points): from 9 s (1 step) to 16 s (5 steps) on 16 vCPUs (AMD EPYC), summing to 69 s.", "r²SCAN single point with band energies, 3 runs (10 atoms, 48 k-points): from 11 s (bands at 49 k-points) to 11 s (bands at 26 k-points) on 4 vCPUs (AMD EPYC), summing to 33 s.", "Together these used 21 vCPU-minutes."]}}